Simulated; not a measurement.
{"formula": "RbTlAl2Br8", "space_group": "R-3", "property": "relaxed structure and formation energy", "method": {"name": "r²SCAN+rVV10", "program": "our DFT code"}, "notes": ["The values with spin–orbit coupling rest on a further run, with no atom moved. All the others leave it out. In our tests on six compounds, our DFT code and VASP differed by 0.01 eV per atom on average in the coupling's effect on the formation energy.", "The hull is built from a list of measured and predicted phases of these elements, in the same method. Most of those were relaxed by a learned potential and then loosely by DFT, which in a few left the potential's cell as it was.", "Without spin–orbit coupling, which lowers free atoms of Tl, Pb, Bi and Po, the cohesive energy is too high.", "A label such as Br1 counts that element's sites, in the structure's order.", "The formation energy is relative to bcc Rb, hcp Tl, fcc Al and solid Br₂.", "Our list of phases has no other structure of this formula, so none was compared.", "Without spin–orbit coupling, the gap in r²SCAN+rVV10 of a halide of Tl or Pb is typically about 10% too narrow.", "With spin–orbit coupling a gap in r²SCAN+rVV10 is usually too narrow, so it needn't be nearer the real one than the gap without."], "structure": {"cell": {"a": 7.024, "c": 28.645}, "sites": [["Rb", "3a", 0, 0, 0], ["Tl", "3b", 0, 0, 0.5], ["Al", "6c", 0, 0, 0.2581], ["Br", "6c", 0, 0, 0.3384], ["Br", "18f", -0.0038, 0.394, 0.4357]], "relaxed_in": "r²SCAN+rVV10", "before_relaxation": {"source": "a calculated one from the Alexandria database", "space_group": "R-3", "cell": {"a": 7.191, "c": 30.898}, "sites": [["Rb", "3a", 0, 0, 0], ["Tl", "3b", 0, 0, 0.5], ["Al", "6c", 0, 0, 0.2562], ["Br", "6c", 0, 0, 0.3311], ["Br", "18f", 0.005, 0.3875, 0.4354]]}}, "values": {"formation_energy_eV_per_atom": -1.39, "energy_above_hull_meV_per_atom": 8, "cohesive_energy_eV_per_atom": 3.27, "band_gap_eV": 4.5, "gap_is_direct": false, "least_direct_gap_eV": 4.65, "density_g_per_cm3": 4.0, "volume_Å3_per_atom": 34.0, "magnetic_order": "none", "formation_energy_with_spin_orbit_eV_per_atom": -1.371, "band_gap_with_spin_orbit_eV": 4.16, "least_direct_gap_with_spin_orbit_eV": 4.3, "dimensions_of_bonding": 3, "is_polar": false, "nearest_neighbours_Å": {"Al–Br": 2.3, "Tl–Br": 3.34, "Rb–Br": 3.63}, "neighbours": {"Rb": "12 Br (6 at 3.63 and 6 at 4.06 Å) [RbBr₁₂ cuboctahedron]", "Tl": "6 Br at 3.34 Å [TlBr₆ octahedron]", "Al": "4 Br (1 at 2.30 and 3 at 2.31 Å) [AlBr₄ tetrahedron]", "Br1": "1 Al at 2.30 Å and 3 Rb at 4.06 Å", "Br2": "1 Al at 2.31 Å, 1 Tl at 3.34 Å and 1 Rb at 3.63 Å"}, "lowest_mixture_of_other_formulas": [{"formula": "RbAlBr4", "space_group": "P2/c", "share_of_atoms": 0.5, "formation_energy_eV_per_atom": -1.587, "structure_is_by_analogy": true}, {"formula": "TlAlBr4", "space_group": "P2/c", "share_of_atoms": 0.5, "formation_energy_eV_per_atom": -1.209, "structure_is_from": "the Materials Project"}], "energy_above_that_mixture_meV_per_atom": 8}, "notes_on_the_results": {"notes": ["DFT reaches this structure both by itself and after a learned potential has taken the relaxation's first steps. No distortion of lower symmetry was looked for, except any that an order of spins or orbitals brings, so the crystal may be unstable against one.", "Through its 6 Br, Tl shares corners with 6 Al. Through its 4 Br, Al shares corners with 3 Tl. That count leaves out Rb.", "No moments survive from a start with parallel spins.", "The band gap is indirect, from a point near k = (0.14, 0.1, 0.08) to the zone-boundary point k = (0, 0, 1.5). The least direct gap lies at the zone-boundary point k = (0, 0, 1.5). Here k is in the reciprocal axes of the conventional cell."], "on_the_method": {"known_error": "On compounds with a large volume per atom in our tests, it missed measured formation enthalpies by 0.06 eV per atom and volumes by 1.7% on average. Its competing phases and elements may have used any of our builds. Put on one zero, their energies agreed within 0.13 meV per atom in nine of ten, but about one magnetic run in fifty ended in another state."}}, "run_times": {"relaxation_and_ground_state": ["The learned potential PET-MAD, first guess at the structure, which DFT may not use (12 atoms): 12 s on 4 vCPUs (AMD EPYC).", "Our DFT code, r²SCAN+rVV10 single point, 3 runs (12 atoms, 25 k-points): from 6 s (spin-polarised) to 6 s on 4 vCPUs, summing to 18 s.", "Our DFT code, r²SCAN+rVV10 relaxation, 3 runs (12 atoms): from 3 s (25 k-points, 2 steps) to 9 s (108 k-points, 2 steps) on 16 vCPUs, summing to 21 s.", "Our DFT code, r²SCAN+rVV10 relaxation (12 atoms, 16 k-points, 6 steps): 9 s on 4 vCPUs (AMD EPYC).", "Our DFT code, r²SCAN+rVV10 single point with band energies (12 atoms, 25 k-points, bands at 52 k-points): 9 s on 16 vCPUs (Intel Xeon).", "Our DFT code, r²SCAN+rVV10 single point with band energies (12 atoms, 25 k-points, bands at 18 k-points): 6 s on 4 vCPUs (AMD EPYC).", "Our DFT code, r²SCAN+rVV10+SOC single point with band energies, 2 runs (12 atoms, 25 k-points): 4 s (bands at 10 k-points) and 6 s (with a search for the band edges over many further k-points) on 16 vCPUs (AMD EPYC).", "Together these used 14 vCPU-minutes."]}}